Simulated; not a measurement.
{"formula": "Mg4ZnGa", "space_group": "R-3m", "property": "relaxed structure and formation energy", "method": {"name": "r²SCAN", "program": "dft", "known_error": "On alloys and other crystals with few anions or none in our tests, it missed measured formation enthalpies by 0.05 eV per atom and volumes by 1.5% on average. Its competing phases and elements may have used any of our builds. Put on one zero, their energies agreed within 0.13 meV per atom in nine of ten, but about one magnetic run in fifty ended in another state."}, "notes": ["A learned potential took the relaxation's first steps, and DFT finished it. No distortion of lower symmetry was looked for, except any that an order of spins or orbitals brings, so the crystal may be unstable against one.", "The hull is built from a list of measured and predicted phases of these elements, in the same method. Most of those were relaxed by a learned potential and then loosely by DFT, which in a few left the potential's cell as it was.", "The states at the Fermi level are averaged over about 0.1 eV.", "A label such as Mg1 counts that element's sites, in the structure's order.", "The formation energy is relative to hcp Mg, hcp Zn and α-Ga.", "Our list of phases has no other structure of this formula, so none was compared."], "structure": {"cell": {"a": 4.542, "c": 22.373}, "sites": [["Mg", "6c", 0, 0, 0.1252], ["Mg", "6c", 0, 0, 0.3755], ["Zn", "3a", 0, 0, 0], ["Ga", "3b", 0, 0, 0.5]], "relaxed_in": "r²SCAN", "before_relaxation": {"source": "a calculated one from the Alexandria database", "space_group": "R-3m", "cell": {"a": 4.564, "c": 22.666}, "sites": [["Mg", "6c", 0, 0, 0.1251], ["Mg", "6c", 0, 0, 0.3762], ["Zn", "3a", 0, 0, 0], ["Ga", "3b", 0, 0, 0.5]]}}, "values": {"formation_energy_eV_per_atom": -0.025, "energy_above_hull_meV_per_atom": 99, "cohesive_energy_eV_per_atom": 1.88, "band_gap_eV": 0.0, "states_at_fermi_level_per_eV_per_atom": 0.43, "unenhanced_sommerfeld_coefficient_mJ_per_K2_per_mol_of_atoms": 1.02, "density_g_per_cm3": 2.9, "volume_Å3_per_atom": 22.21, "magnetic_order": "none", "dimensions_of_bonding": 3, "is_polar": false, "nearest_neighbours_Å": {"Mg–Ga": 2.78, "Mg–Zn": 2.79}, "neighbours": {"Mg1": "3 Ga at 2.78 Å, 1 Zn at 2.80 Å and 6 Mg at 3.21 Å", "Mg2": "1 Ga at 2.79 Å, 3 Zn at 2.79 Å and 6 Mg (3 at 3.21 and 3 at 3.23 Å)", "Zn": "8 Mg (6 at 2.79 and 2 at 2.80 Å) [cube]", "Ga": "8 Mg (6 at 2.78 and 2 at 2.79 Å) [cube]"}, "lowest_mixture_of_other_formulas": [{"formula": "Mg5Ga2", "space_group": "Ibam", "share_of_atoms": 0.583, "formation_energy_eV_per_atom": -0.142, "structure_is_from": "the Materials Project"}, {"formula": "MgZn2", "space_group": "P6_3/mmc", "share_of_atoms": 0.25, "formation_energy_eV_per_atom": -0.165, "structure_is_from": "the Materials Project"}, {"formula": "Mg", "share_of_atoms": 0.167}], "energy_above_that_mixture_meV_per_atom": 99}, "notes_on_the_results": {"notes": ["No moments survive from a start with parallel spins."]}, "run_times": {"relaxation_and_ground_state": ["The learned potential PET-MAD, first guess at the structure, which DFT may not use (6 atoms): 15 s on 4 vCPUs (AMD EPYC).", "r²SCAN single point, 4 runs (6 atoms): from 5 s (256 k-points, light settings) to 17 s (256 k-points, spin-polarised, light settings) on 4 vCPUs (Intel Xeon), summing to 40 s.", "r²SCAN relaxation (6 atoms, 256 k-points, 4 steps): 20 s on 4 vCPUs (Intel Xeon).", "r²SCAN relaxation (6 atoms, 864 k-points, 4 steps): 7 s on 16 vCPUs (Intel Xeon).", "r²SCAN single point with band energies (6 atoms, 392 k-points, bands at 180 k-points): 16 s on 4 vCPUs (Intel Xeon).", "Together these used 7.9 vCPU-minutes."]}}